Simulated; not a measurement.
{"formula": "Ga7BN8", "space_group": "Cm", "property": "phonon spectrum", "method": {"name": "harmonic phonons by finite displacements in r²SCAN", "program": "The DFT code for the forces and phonopy 4.13 for the interpolation, with our own scripts for the force constants and sums", "known_error": "In our tests of r²SCAN on insulators without moments, the highest optical frequency at Γ, without any longitudinal shift, was typically 1.3% from the measured one (91 crystals) and the entropy at 298 K 1.2% (62), with nine in ten within about 6 and 4%, but one soft polar mode was 30% too low."}, "notes": ["The force constants are from frozen waves at 6 distinct wavevectors, on a superlattice that is at least 11 Å across.", "The LO–TO splitting is from Born charges and ε∞ found by perturbation theory with r²SCAN.", "The optical frequencies at Γ are without the shift of the longitudinal modes.", "The sums over the modes are given whether or not the crystal survives to each temperature, and leave out anharmonicity and thermal expansion.", "An instability between the calculated wavevectors could be missed, as could a weak one to a uniform strain.", "The Debye temperature is that of a Debye spectrum with the same mean frequency, and can lie far from the usual one, which rests on the sound waves.", "The dispersion's lines are in the reciprocal axes of the conventional cell, and run from Γ up to the wave that doubles the primitive cell. A point with * is interpolated, which is least sure for the lowest branches, and can make a real mode imaginary. At ζ = 0 the longitudinal modes have their shift for that direction.", "Wavevectors q are in the reciprocal axes of the conventional cell.", "The remaining notes are on the crystal's structure and ground state.", "The gap in r²SCAN is typically 20 to 30% too narrow, by our tests."], "values": {"has_imaginary_modes": false, "highest_frequency_cm-1": 835, "optical_frequencies_at_gamma_cm-1": [144, 148, 148, 170, 171, 172, 175, 176, 184, 187, 220, 234, 247, 276, 326, 346, 355, 361, 444, 455, 470, 471, 504, 555, 571, 574, 592, 602, 605, 615, 617, 626, 631, 662, 670, 676, 683, 706, 713, 716, 716, 740, 750, 761, 770], "highest_longitudinal_frequency_at_gamma_cm-1": 835, "frequencies_at_zone_boundary_cm-1": {"q = (0, 0, 1/2)": [107, 118, 121, 127, 158, 161, 166, 176, 203, 208, 211, 224, 226, 230, 236, 239, 241, 295, 324, 333, 338, 442, 464, 469, 483, 544, 558, 565, 576, 581, 599, 615, 621, 637, 642, 662, 669, 688, 694, 696, 699, 709, 721, 739, 752, 757, 776, 810], "q = (1, 0, 1/2)": [109, 110, 120, 121, 140, 155, 173, 174, 182, 185, 189, 205, 226, 237, 240, 243, 256, 307, 326, 332, 356, 441, 454, 473, 492, 514, 553, 563, 573, 594, 597, 612, 615, 629, 649, 662, 666, 666, 673, 686, 699, 704, 718, 740, 758, 764, 765, 826], "q = (1/2, 1/2, 0)": [121, 128, 136, 138, 163, 171, 173, 194, 204, 207, 216, 222, 226, 237, 239, 242, 253, 295, 304, 319, 331, 453, 457, 477, 492, 523, 552, 569, 577, 588, 614, 622, 633, 641, 649, 659, 661, 679, 685, 698, 700, 706, 723, 732, 757, 765, 771, 813], "q = (1/2, 1/2, 1/2)": [127, 131, 136, 139, 161, 168, 171, 195, 204, 209, 214, 218, 228, 231, 238, 248, 252, 291, 310, 320, 329, 457, 461, 473, 493, 537, 553, 569, 577, 585, 607, 616, 627, 635, 655, 657, 668, 679, 687, 698, 704, 707, 712, 736, 756, 766, 781, 802], "q = (1, 0, 0)": [147, 152, 157, 172, 177, 180, 181, 183, 188, 197, 207, 211, 233, 243, 249, 261, 266, 290, 296, 300, 314, 442, 455, 461, 480, 550, 551, 577, 579, 606, 612, 621, 631, 636, 652, 662, 668, 675, 679, 692, 700, 703, 730, 735, 761, 765, 780, 804]}, "dispersion_cm-1": {"(ζ, 0, 0)": {"ζ = 0": [0, 0, 0, 144, 148, 149, 170, 171, 172, 175, 176, 184, 187, 220, 234, 247, 276, 326, 346, 355, 361, 444, 462, 471, 495, 517, 555, 571, 575, 593, 601, 611, 615, 623, 626, 654, 662, 674, 683, 689, 711, 714, 716, 740, 750, 759, 762, 832], "ζ = 1/2*": [93, 103, 147, 153, 154, 165, 165, 174, 178, 188, 192, 195, 216, 218, 241, 252, 264, 314, 328, 331, 341, 445, 462, 464, 487, 529, 550, 573, 574, 597, 600, 619, 621, 639, 641, 659, 666, 669, 677, 681, 707, 711, 729, 738, 759, 761, 773, 815], "ζ = 1": [147, 152, 157, 172, 177, 180, 181, 183, 188, 197, 207, 211, 233, 243, 249, 261, 266, 290, 296, 300, 314, 442, 455, 461, 480, 550, 551, 577, 579, 606, 612, 621, 631, 636, 652, 662, 668, 675, 679, 692, 700, 703, 730, 735, 761, 765, 780, 804]}, "(0, ζ, 0)": {"ζ = 0": [0, 0, 0, 144, 148, 149, 171, 171, 172, 175, 176, 184, 187, 220, 234, 247, 276, 326, 346, 356, 361, 455, 463, 470, 500, 504, 555, 571, 574, 592, 602, 605, 617, 626, 631, 657, 663, 670, 676, 706, 713, 713, 716, 740, 748, 761, 770, 803], "ζ = 1/2*": [104, 118, 163, 168, 169, 182, 183, 187, 191, 194, 201, 211, 215, 226, 237, 257, 263, 297, 314, 316, 328, 456, 460, 471, 489, 541, 556, 575, 580, 586, 611, 623, 627, 639, 649, 658, 661, 676, 680, 696, 703, 715, 721, 740, 757, 765, 779, 799], "ζ = 1": [147, 152, 157, 172, 177, 180, 181, 183, 188, 197, 207, 211, 233, 243, 249, 261, 266, 290, 296, 300, 314, 442, 455, 461, 480, 550, 551, 577, 579, 606, 612, 621, 631, 636, 652, 662, 668, 675, 679, 692, 700, 703, 730, 735, 761, 765, 780, 804]}, "(0, 0, ζ)": {"ζ = 0": [0, 0, 0, 144, 148, 149, 170, 171, 172, 175, 176, 184, 187, 220, 234, 247, 276, 326, 346, 355, 361, 444, 469, 471, 496, 508, 555, 571, 575, 595, 601, 605, 615, 618, 626, 656, 662, 672, 683, 706, 713, 716, 716, 740, 750, 756, 765, 816], "ζ = 1/4*": [64, 64, 121, 138, 155, 163, 164, 170, 172, 184, 192, 196, 204, 227, 241, 244, 271, 310, 335, 345, 351, 442, 468, 471, 486, 531, 549, 573, 574, 592, 599, 607, 619, 627, 631, 670, 671, 674, 674, 700, 706, 716, 721, 740, 751, 756, 771, 813], "ζ = 1/2": [107, 118, 121, 127, 158, 161, 166, 176, 203, 208, 211, 224, 226, 230, 236, 239, 241, 295, 324, 333, 338, 442, 464, 469, 483, 544, 558, 565, 576, 581, 599, 615, 621, 637, 642, 662, 669, 688, 694, 696, 699, 709, 721, 739, 752, 757, 776, 810]}}, "density_of_states": {"bin_width_cm-1": 50, "percent_of_modes": [0, 1, 5, 15, 11, 5, 7, 0, 1, 7, 2, 8, 10, 11, 8, 6, 2]}, "mean_frequency_cm-1": 451, "mean_frequency_by_element_cm-1": {"Ga": 248, "B": 591, "N": 611}, "debye_temperature_of_the_mean_frequency_K": 865, "widest_gap_cm-1": 79, "branch_groups": [{"branches": 21, "range_cm-1": [0, 361], "kinetic_energy_percent": {"Ga": 92}}, {"branches": 23, "range_cm-1": [440, 741], "kinetic_energy_percent": {"N": 84}}, {"branches": 4, "range_cm-1": [748, 835], "kinetic_energy_percent": {"N": 76, "B": 19}}], "zero_point_energy_meV_per_atom": 83.8, "vibrational_free_energy_meV_per_atom": {"50 K": 84, "100 K": 83, "200 K": 77, "298 K": 65, "600 K": -4, "1000 K": -149}, "vibrational_entropy_J_per_K_mol_atoms": {"50 K": 0.5, "100 K": 2.8, "200 K": 8.9, "298 K": 14.7, "600 K": 28.6, "1000 K": 40.4}, "isochoric_heat_capacity_J_per_K_mol_atoms": {"50 K": 1.5, "100 K": 5.7, "200 K": 12.2, "298 K": 16.8, "600 K": 22.2, "1000 K": 23.9}, "isochoric_specific_heat_at_298_K_J_per_g_K": 0.439, "mean_on_site_force_constant_N_per_m": {"Ga": 322, "B": 238, "N": 325}, "rms_displacement_along_one_axis_at_298_K_Å": {"Ga": 0.057, "B": 0.066, "N": 0.06}, "rms_displacement_along_one_axis_at_0_K_Å": {"Ga": 0.034, "B": 0.054, "N": 0.048}, "rms_displacement_by_axis_at_298_K_Å": {"Ga": {"a": 0.057, "b": 0.057, "c": 0.057}, "B": {"a": 0.062, "b": 0.069, "c": 0.065}, "N": {"a": 0.06, "b": 0.061, "c": 0.06}}}, "structure": {"cell": {"a": 10.127, "b": 6.215, "c": 7.377, "beta": 133.1}, "sites": [["Ga", "2a", 0, 0, 0], ["Ga", "2a", 0.0972, 0, 0.6761], ["Ga", "2a", 0.5184, 0, 0.0025], ["Ga", "4b", 0.2661, 0.2506, 0.5136], ["Ga", "4b", 0.3446, 0.2446, 0.1737], ["B", "2a", 0.5934, 0, 0.6744], ["N", "2a", 0.3287, 0, 0.0038], ["N", "2a", 0.4301, 0, 0.6711], ["N", "2a", 0.792, 0, 0.9683], ["N", "2a", 0.9101, 0, 0.6752], ["N", "4b", 0.0777, 0.2775, 0.5267], ["N", "4b", 0.1548, 0.2452, 0.1754]], "relaxed_in": "r²SCAN", "starting_structure": "an ordered model of a disordered alloy, made by putting other elements into a structure from the Materials Project or the Crystallography Open Database and relaxing it with the learned potential PET-OMat"}, "ground_state": {"method": "r²SCAN", "program": "dft", "energy_above_hull_meV_per_atom": 136, "magnetic_order": "none"}, "notes_on_the_results": {"notes": ["The zone's boundary is listed only where a wave doubles the cell. The softest mode there has 85% of its kinetic energy on Ga and 14% on N, and moves the atoms mostly along b. Ga moves furthest."]}, "run_times": {"this_property": ["r²SCAN single point (16 atoms, 128 k-points): 24 s on 4 vCPUs (AMD EPYC).", "r²SCAN single point, 236 runs: from 6 s (16 atoms, 128 k-points) to 23 s (32 atoms, 64 k-points) on 16 vCPUs (AMD EPYC), summing to 61 min.", "r²SCAN DFPT permittivity and Born charges with their ground state (16 atoms, 100 k-points, further k-points of its own for the field's response): 20 s on 16 vCPUs (AMD EPYC).", "phonopy, phonon spectrum and thermal properties from given force constants (16 atoms): 10 s on 4 vCPUs (AMD EPYC).", "phonopy, phonon density of states from given force constants (16 atoms): 5 s on 4 vCPUs (AMD EPYC).", "phonopy, phonon dispersion from given force constants (16 atoms): 1 s on 4 vCPUs (AMD EPYC).", "Together these used 16 vCPU-hours."]}}